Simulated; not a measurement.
{"material": "amorphous ScTaO₄ on monolayer MoS₂", "family": "amorphous insulators on monolayer channels", "design": {"channel": "MoS2", "host": "Ta", "guest": "Sc", "share": 0.5, "nitrogen": 0}, "what": "one periodic stack of amorphous ScTaO₄ and monolayer MoS₂, with two interfaces", "formula": "Mo12Sc19Ta19H8O80S24", "method": "A stack is periodic, with one perfect trigonal prismatic sheet of 12 formula units between the two faces of a film of the insulator. The film was melted and quenched alone by the learned potential PET-MAD, with every mass set to 25 u, and four hydrogens on each face, which extra anions balance (two H₂O in an oxide). Restraints kept it within 21 Å, the anions apart, and each hydrogen on an anion near its face. That potential, with D3's dispersion, laid the sheet on the film and set the stack's height. Then r²SCAN+rVV10 relaxed its atoms for up to about eight steps at Γ, and r²SCAN at one other k-point lined up the sheet and the film's middle by the potentials at their atoms. The insulator's edges are medians over 6 cells of the glass alone, which PET-MAD quenched and r²SCAN relaxed. They are from PBE0 with 1/ε∞ of exact exchange, in one snapshot of PET-MAD's zero-point and 300 K vibrations. The sheet is cut from the 2H crystal, as r²SCAN+rVV10 relaxes that. Its edges are the free sheet's in HSE06, each moved as spin–orbit coupling moves r²SCAN's. The code is our DFT code, but for the crystal, the spin–orbit shifts and the glass's ε∞, which are VASP's.", "check_against_measurements": {"summary": "This method failed its check, against 20 barriers for holes by photoemission on MoS₂ and WS₂ of one or more layers. A change of insulator was 1.31 eV off (root mean square), where 0.5 was allowed and predicting no change gives 1.28. The values were 1.0 eV off, and the worst, one each of TiO₂ and ZnO, 2.5 eV. Three changes of channel on silica were 0.95 eV off, against 0.57. Six conduction edges by internal photoemission were from 0.4 eV too low to 1.4 eV too high. These figures are from before hydrogen was tethered to the anions in the melt. The channel's gap, which the barrier for electrons subtracts, is unchecked, as are the density, the permittivity and the bonds.", "properties": {}}, "caveats": ["The barriers rest on the dipoles of the film's faces, which the potential and the assumed amount of hydrogen set, and the standard errors leave that out. The potential feels no long-range field, and nothing keeps a film unpolarised. So a stack's barriers are for the film's middle, between faces whose own can differ by 2 eV. An insulator that is grown on a sheet may meet it quite differently, and its screening of the sheet's gap isn't included.", "A stack has a gap if r²SCAN gives it over 0.3 eV at its one k-point. The others are averaged in, and the mean is unsound if they are the majority.", "By our own rule, a cell is partly crystallised if its cations' strongest Bragg peak is over half a perfect crystal's. Glassy ones have 0.15 to 0.4 of it, and some lie between.", "The hybrid's gaps of these glasses can miss those of real films by about 2 eV either way. Silica's is 9.9 eV against a measured 8.9 (Afanas'ev and Stesmans, 2000).", "The quick quench leaves defects in some films, such as molecules of water, or silicon with under four anions."], "this_stack": {"electron_barrier_ev": 1.399, "hole_barrier_ev": 2.261, "r2scan_gap_at_one_k_point_ev": 2.122}, "mean_of_all_stacks": {"electron_barrier_ev": 1.672, "hole_barrier_ev": 1.987, "percent_with_a_gap": 100.0}, "partly_crystallised": false, "strongest_bragg_peak_of_the_cations": 0.377, "closest_pair_across_without_hydrogen": {"atoms": "S–O", "angstrom": 3.02}, "hydrogens_on_no_anion": 0, "quench_ps": 14.4, "structure_from_learned_potential": {"lattice_angstrom": [[11.0, 0.0, 0.0], [-5.5, 9.526, 0.0], [0.0, 0.0, 24.638]], "sites_fractional": [["Mo", 0.1419, 0.639, 0.0621], ["S", 0.8082, 0.3064, 0.9994], ["S", 0.808, 0.3055, 0.1252], ["Mo", 0.3077, 0.9724, 0.0627], ["S", 0.9754, 0.6388, 0.9996], ["S", 0.976, 0.64, 0.1255], ["Mo", 0.1421, 0.1396, 0.062], ["S", 0.8092, 0.8065, 0.9985], ["S", 0.8083, 0.8068, 0.1245], ["Mo", 0.307, 0.4712, 0.0608], ["S", 0.9762, 0.1402, 0.9988], ["S", 0.9749, 0.1394, 0.125], ["Mo", 0.4737, 0.8053, 0.0604], ["S", 0.1409, 0.473, 0.9984], ["S", 0.1433, 0.4732, 0.1247], ["Mo", 0.4743, 0.3055, 0.0621], ["S", 0.1424, 0.9731, 0.9993], ["S", 0.1415, 0.9737, 0.1254], ["Mo", 0.6418, 0.6395, 0.0613], ["S", 0.3082, 0.3046, 0.9985], ["S", 0.3079, 0.3069, 0.1249], ["Mo", 0.8084, 0.973, 0.0614], ["S", 0.4748, 0.6383, 0.9977], ["S", 0.4726, 0.6378, 0.1228], ["Mo", 0.6402, 0.1386, 0.0621], ["S", 0.3062, 0.8065, 0.9987], ["S", 0.3092, 0.8056, 0.1249], ["Mo", 0.8089, 0.4732, 0.0625], ["S", 0.4728, 0.1374, 0.9997], ["S", 0.4748, 0.1396, 0.1257], ["Mo", 0.9758, 0.8063, 0.062], ["S", 0.6425, 0.4729, 0.9991], ["S", 0.6417, 0.4739, 0.1249], ["Mo", 0.976, 0.3065, 0.0621], ["S", 0.642, 0.9738, 0.9981], ["S", 0.6397, 0.9703, 0.1237], ["Sc", 0.8159, 0.75, 0.8485], ["O", 0.1231, 0.8275, 0.5936], ["O", 0.7751, 0.4048, 0.8203], ["Ta", 0.0304, 0.0455, 0.6488], ["Ta", 0.8897, 0.3773, 0.774], ["O", 0.4858, 0.7667, 0.325], ["Ta", 0.8957, 0.0563, 0.7656], ["Sc", 0.6986, 0.9151, 0.5728], ["O", 0.9253, 0.0163, 0.2838], ["O", 0.7215, 0.7486, 0.3313], ["Ta", 0.1819, 0.5816, 0.7142], ["O", 0.8923, 0.8277, 0.4777], ["Ta", 0.5715, 0.8205, 0.7038], ["O", 0.3295, 0.4647, 0.4739], ["O", 0.2846, 0.4682, 0.6985], ["O", 0.1888, 0.5904, 0.5166], ["Ta", 0.025, 0.8376, 0.5351], ["O", 0.1398, 0.733, 0.7107], ["O", 0.0917, 0.2925, 0.5241], ["O", 0.8141, 0.5846, 0.388], ["O", 0.6155, 0.7511, 0.2323], ["O", 0.1669, 0.6124, 0.3076], ["O", 0.0918, 0.1598, 0.7655], ["O", 0.3984, 0.0246, 0.4572], ["O", 0.7633, 0.0846, 0.3351], ["O", 0.3268, 0.6271, 0.7841], ["O", 0.709, 0.0938, 0.6015], ["O", 0.856, 0.6454, 0.5608], ["O", 0.7297, 0.2728, 0.7192], ["O", 0.1173, 0.9214, 0.7887], ["O", 0.2592, 0.4953, 0.3712], ["O", 0.9616, 0.7709, 0.8952], ["O", 0.9728, 0.3225, 0.3391], ["O", 0.9092, 0.3149, 0.4581], ["O", 0.7079, 0.4229, 0.4981], ["Sc", 0.5398, 0.1322, 0.5843], ["Ta", 0.326, 0.6989, 0.3656], ["O", 0.6045, 0.4157, 0.7526], ["O", 0.1141, 0.2282, 0.4197], ["O", 0.3206, 0.5054, 0.2564], ["O", 0.8141, 0.0333, 0.5121], ["O", 0.383, 0.2934, 0.83], ["O", 0.8761, 0.9708, 0.4015], ["O", 0.0746, 0.5299, 0.7856], ["O", 0.5843, 0.2843, 0.8958], ["O", 0.9501, 0.3669, 0.5854], ["O", 0.1848, 0.585, 0.6333], ["Ta", 0.5774, 0.3887, 0.8351], ["Sc", 0.3354, 0.8244, 0.5049], ["O", 0.3901, 0.7268, 0.4393], ["O", 0.7013, 0.9945, 0.7323], ["Ta", 0.2986, 0.2925, 0.3762], ["O", 0.4638, 0.2571, 0.5448], ["O", 0.3609, 0.2498, 0.7091], ["O", 0.8735, 0.674, 0.6766], ["O", 0.6303, 0.6797, 0.4334], ["Sc", 0.8349, 0.2168, 0.5266], ["Sc", 0.8373, 0.2626, 0.6508], ["O", 0.9306, 0.9374, 0.5898], ["Sc", 0.1203, 0.4253, 0.4439], ["O", 0.1724, 0.2691, 0.3148], ["Ta", 0.1489, 0.4663, 0.5721], ["Sc", 0.8396, 0.4421, 0.4353], ["Sc", 0.2517, 0.1302, 0.7815], ["O", 0.1358, 0.0475, 0.5111], ["O", 0.8495, 0.6938, 0.7763], ["O", 0.9932, 0.3536, 0.2392], ["Ta", 0.8186, 0.7731, 0.3968], ["O", 0.6106, 0.4957, 0.2582], ["Ta", 0.5248, 0.2228, 0.4668], ["O", 0.841, 0.9386, 0.8232], ["O", 0.4758, 0.4269, 0.3474], ["Ta", 0.3518, 0.3772, 0.656], ["Ta", 0.8116, 0.2236, 0.2788], ["Sc", 0.7066, 0.9141, 0.2863], ["O", 0.2047, 0.1994, 0.6202], ["Sc", 0.2773, 0.2724, 0.5234], ["Sc", 0.2783, 0.8802, 0.6464], ["O", 0.8841, 0.5651, 0.2921], ["O", 0.455, 0.0857, 0.662], ["O", 0.632, 0.1607, 0.5093], ["O", 0.519, 0.7877, 0.5303], ["O", 0.0486, 0.5567, 0.4119], ["O", 0.2535, 0.824, 0.3698], ["O", 0.9918, 0.4229, 0.6992], ["O", 0.643, 0.7971, 0.6405], ["Sc", 0.6751, 0.4371, 0.3266], ["Sc", 0.0297, 0.6664, 0.3516], ["O", 0.8879, 0.2178, 0.7967], ["Ta", 0.1449, 0.4304, 0.2897], ["O", 0.3781, 0.2706, 0.4498], ["O", 0.6892, 0.2883, 0.2873], ["O", 0.6383, 0.3014, 0.4038], ["Sc", 0.6968, 0.6024, 0.713], ["Sc", 0.975, 0.0534, 0.4726], ["O", 0.7264, 0.0707, 0.2334], ["O", 0.5768, 0.6838, 0.745], ["O", 0.3919, 0.9256, 0.5751], ["Sc", 0.972, 0.1389, 0.3523], ["O", 0.3841, 0.779, 0.6932], ["O", 0.946, 0.152, 0.6691], ["Ta", 0.0112, 0.8049, 0.7289], ["O", 0.5495, 0.475, 0.6445], ["O", 0.4536, 0.1232, 0.7768], ["O", 0.9119, 0.923, 0.7123], ["O", 0.6942, 0.3426, 0.6114], ["O", 0.2733, 0.1187, 0.3633], ["Sc", 0.2131, 0.951, 0.4135], ["O", 0.1417, 0.8127, 0.4846], ["O", 0.3129, 0.4433, 0.5864], ["O", 0.6328, 0.5657, 0.8597], ["Ta", 0.5311, 0.2248, 0.7178], ["Ta", 0.4966, 0.6347, 0.4861], ["O", 0.0175, 0.8376, 0.3779], ["Sc", 0.5116, 0.5936, 0.2892], ["Ta", 0.684, 0.4844, 0.5671], ["O", 0.1449, 0.9682, 0.6803], ["O", 0.5722, 0.5623, 0.5376], ["H", 0.6778, 0.542, 0.2296], ["H", 0.9067, 0.5365, 0.2585], ["H", 0.9885, 0.0016, 0.2617], ["H", 0.5634, 0.7501, 0.2008], ["H", 0.0555, 0.8122, 0.8811], ["H", 0.4093, 0.6159, 0.7789], ["H", 0.6719, 0.2889, 0.904], ["H", 0.2715, 0.5715, 0.8145]]}, "structure_after_r2scan": {"lattice_angstrom": [[11.0, 0.0, 0.0], [-5.5, 9.526, 0.0], [0.0, 0.0, 24.638]], "sites_fractional": [["Mo", 0.115, 0.6051, 0.0589], ["S", 0.7817, 0.2723, 0.9959], ["S", 0.7819, 0.272, 0.1226], ["Mo", 0.2821, 0.9389, 0.0598], ["S", 0.948, 0.6044, 0.9957], ["S", 0.9491, 0.6056, 0.1227], ["Mo", 0.1154, 0.1056, 0.0595], ["S", 0.783, 0.7723, 0.9949], ["S", 0.783, 0.7726, 0.1219], ["Mo", 0.2815, 0.4381, 0.0586], ["S", 0.9494, 0.1059, 0.9956], ["S", 0.9478, 0.1052, 0.1227], ["Mo", 0.4482, 0.7719, 0.0584], ["S", 0.1148, 0.4384, 0.9954], ["S", 0.1157, 0.4387, 0.122], ["Mo", 0.4484, 0.272, 0.0595], ["S", 0.1168, 0.9401, 0.9963], ["S", 0.1147, 0.9384, 0.1229], ["Mo", 0.6157, 0.606, 0.0588], ["S", 0.2821, 0.2711, 0.9956], ["S", 0.2817, 0.2726, 0.1228], ["Mo", 0.7822, 0.939, 0.0586], ["S", 0.4485, 0.605, 0.9951], ["S", 0.4477, 0.6046, 0.1215], ["Mo", 0.6147, 0.1052, 0.0592], ["S", 0.2811, 0.7726, 0.9955], ["S", 0.2821, 0.7712, 0.1225], ["Mo", 0.782, 0.439, 0.0594], ["S", 0.4475, 0.105, 0.9962], ["S", 0.449, 0.1056, 0.1231], ["Mo", 0.9494, 0.7721, 0.0587], ["S", 0.615, 0.439, 0.9963], ["S", 0.6156, 0.4398, 0.1226], ["Mo", 0.9486, 0.272, 0.0591], ["S", 0.6152, 0.9393, 0.9953], ["S", 0.6147, 0.9378, 0.1217], ["Sc", 0.8416, 0.7624, 0.8503], ["O", 0.173, 0.8313, 0.5783], ["O", 0.7963, 0.4081, 0.8218], ["Ta", 0.0666, 0.0621, 0.6503], ["Ta", 0.9195, 0.3911, 0.777], ["O", 0.477, 0.7685, 0.3258], ["Ta", 0.9282, 0.0719, 0.7634], ["Sc", 0.633, 0.934, 0.569], ["O", 0.9198, 0.0203, 0.2866], ["O", 0.7166, 0.7522, 0.3318], ["Ta", 0.2073, 0.5953, 0.7164], ["O", 0.8953, 0.8305, 0.4805], ["Ta", 0.6025, 0.8466, 0.7011], ["O", 0.3192, 0.4562, 0.4677], ["O", 0.3102, 0.4878, 0.6979], ["O", 0.1753, 0.5865, 0.5167], ["Ta", 0.0307, 0.8422, 0.5345], ["O", 0.1708, 0.7488, 0.7125], ["O", 0.0857, 0.293, 0.5321], ["O", 0.8036, 0.5905, 0.3917], ["O", 0.6034, 0.7532, 0.2324], ["O", 0.1551, 0.6154, 0.3091], ["O", 0.1246, 0.1697, 0.75], ["O", 0.3921, 0.0242, 0.4618], ["O", 0.7542, 0.0823, 0.3378], ["O", 0.3557, 0.64, 0.7843], ["O", 0.7182, 0.1288, 0.6072], ["O", 0.8648, 0.6601, 0.5648], ["O", 0.7631, 0.2929, 0.7212], ["O", 0.1585, 0.946, 0.7858], ["O", 0.2439, 0.4987, 0.3719], ["O", 0.9925, 0.7798, 0.8923], ["O", 0.9605, 0.3224, 0.3424], ["O", 0.9063, 0.3267, 0.464], ["O", 0.7117, 0.4242, 0.5066], ["Sc", 0.5493, 0.1587, 0.5895], ["Ta", 0.3158, 0.7057, 0.3654], ["O", 0.6388, 0.4412, 0.7495], ["O", 0.1009, 0.2327, 0.425], ["O", 0.3069, 0.5073, 0.2575], ["O", 0.8034, 0.0329, 0.5219], ["O", 0.4038, 0.3189, 0.8246], ["O", 0.8665, 0.9753, 0.4068], ["O", 0.1011, 0.5513, 0.7875], ["O", 0.5865, 0.2816, 0.8919], ["O", 0.9532, 0.3842, 0.5915], ["O", 0.2037, 0.6035, 0.6344], ["Ta", 0.5971, 0.3948, 0.8314], ["Sc", 0.3108, 0.8225, 0.5129], ["O", 0.3703, 0.7202, 0.4397], ["O", 0.7379, 0.0174, 0.7324], ["Ta", 0.2903, 0.3079, 0.3833], ["O", 0.4582, 0.2569, 0.5465], ["O", 0.4003, 0.2805, 0.7026], ["O", 0.9104, 0.6843, 0.6777], ["O", 0.6264, 0.7014, 0.4348], ["Sc", 0.8426, 0.2284, 0.5332], ["Sc", 0.8653, 0.2637, 0.6576], ["O", 0.9876, 0.9519, 0.5908], ["Sc", 0.1115, 0.4359, 0.4443], ["O", 0.1643, 0.2761, 0.3196], ["Ta", 0.1494, 0.4738, 0.5748], ["Sc", 0.8333, 0.4506, 0.4394], ["Sc", 0.2892, 0.154, 0.7758], ["O", 0.1399, 0.0515, 0.5051], ["O", 0.8815, 0.7139, 0.7772], ["O", 0.9784, 0.3546, 0.2426], ["Ta", 0.8126, 0.7794, 0.397], ["O", 0.5963, 0.4937, 0.2602], ["Ta", 0.5208, 0.22, 0.4712], ["O", 0.883, 0.957, 0.8214], ["O", 0.467, 0.439, 0.3518], ["Ta", 0.3778, 0.4043, 0.6521], ["Ta", 0.7995, 0.2252, 0.283], ["Sc", 0.7003, 0.9176, 0.2864], ["O", 0.2332, 0.2176, 0.6192], ["Sc", 0.2735, 0.271, 0.5233], ["Sc", 0.3015, 0.8834, 0.6455], ["O", 0.8715, 0.5689, 0.2949], ["O", 0.4701, 0.0902, 0.6665], ["O", 0.6331, 0.1619, 0.5139], ["O", 0.4795, 0.7628, 0.5313], ["O", 0.0373, 0.5613, 0.4122], ["O", 0.2469, 0.8332, 0.3689], ["O", 0.0252, 0.4304, 0.7028], ["O", 0.665, 0.8425, 0.6331], ["Sc", 0.6641, 0.4424, 0.3297], ["Sc", 0.0222, 0.6741, 0.3522], ["O", 0.9305, 0.2354, 0.7973], ["Ta", 0.1332, 0.4318, 0.2921], ["O", 0.3798, 0.2734, 0.4525], ["O", 0.6765, 0.2892, 0.2935], ["O", 0.6348, 0.3067, 0.4094], ["Sc", 0.734, 0.6264, 0.7127], ["Sc", 0.9615, 0.0502, 0.4782], ["O", 0.7161, 0.074, 0.2363], ["O", 0.6107, 0.708, 0.739], ["O", 0.4392, 0.9413, 0.5787], ["Sc", 0.9649, 0.1413, 0.3557], ["O", 0.4126, 0.7952, 0.6938], ["O", 0.9678, 0.1587, 0.6667], ["Ta", 0.0426, 0.821, 0.7301], ["O", 0.5724, 0.5241, 0.6402], ["O", 0.496, 0.167, 0.7755], ["O", 0.9374, 0.9301, 0.7107], ["O", 0.6701, 0.3606, 0.624], ["O", 0.2625, 0.133, 0.3682], ["Sc", 0.2083, 0.961, 0.4145], ["O", 0.1308, 0.8093, 0.4779], ["O", 0.3199, 0.4571, 0.5843], ["O", 0.6618, 0.5731, 0.8569], ["Ta", 0.5683, 0.254, 0.7117], ["Ta", 0.4815, 0.6318, 0.4834], ["O", 0.0101, 0.846, 0.3774], ["Sc", 0.4985, 0.5953, 0.2892], ["Ta", 0.6867, 0.5048, 0.5702], ["O", 0.1733, 0.9715, 0.6752], ["O", 0.5711, 0.5624, 0.532], ["H", 0.6579, 0.5318, 0.2294], ["H", 0.8928, 0.5423, 0.2605], ["H", 0.9855, 0.0137, 0.2629], ["H", 0.5488, 0.7572, 0.2026], ["H", 0.0872, 0.826, 0.8787], ["H", 0.435, 0.6246, 0.7779], ["H", 0.6662, 0.2726, 0.9021], ["H", 0.3067, 0.5953, 0.8175]]}, "definitions": "The barrier for holes is the channel's valence edge less the insulator's, and that for electrons is the insulator's conduction edge less the channel's. By our own rule, the glass's valence edge passes over one filled level for every 20 anions, which in oxides usually puts it 0.2 to 0.7 eV under the highest, and with nitrogen can put it further. Its conduction edge passes over up to as many empty levels that are spread over fewer than ten atoms.", "run_times": ["r²SCAN and HSE06 on the channel in our DFT code, 2 runs (3 to 12 atoms): 8 to 30 s each on 16 vCPUs (AMD EPYC, Intel Xeon).", "melt, quench and vibrations of the glass with PET-MAD, 6 runs (102 atoms): 1,487 to 1,581 s each on 4 vCPUs (AMD EPYC).", "r²SCAN relaxation of the glass in our DFT code, 6 runs (102 atoms): 207 to 460 s each on 16 vCPUs (AMD EPYC).", "levels of the glass in our DFT code, once with HSE06 and twice with dielectric-dependent PBE0, 6 runs (102 atoms): 228 to 411 s each on 16 vCPUs (AMD EPYC).", "melt and quench of the film with PET-MAD, 16 runs (126 atoms): 1,460 to 3,200 s each on 4 vCPUs (AMD EPYC).", "relaxation of the sheet on the film with PET-MAD and D3, 16 runs (162 atoms): 313 to 910 s each on 4 vCPUs (AMD EPYC).", "r²SCAN+rVV10 relaxation of the stack in our DFT code, 15 runs (162 atoms): 59 to 222 s each on 16 vCPUs (AMD EPYC, Intel Xeon).", "r²SCAN+rVV10 relaxation of the stack in our DFT code, with no result as it stopped with an error, 2 runs: 212 to 232 s each on 16 vCPUs (Intel Xeon)."]}